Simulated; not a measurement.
{"formula": "Sr2Si5N8", "space_group": "Pmn2_1", "property": "elastic stiffness", "method": {"name": "r²SCAN, from the stresses under strains of about 1% with the atoms relaxed, at 0 K", "program": "dft", "known_error": "In our tests of r²SCAN on semiconductors and insulators without moments, the bulk modulus was typically 6% from the measured one (167 crystals), and the shear modulus 4%, mostly too high (57)."}, "notes": ["The constants are the independent ones, in Voigt's notation, with x along a and y in the plane of a and b.", "The first three moduli are a polycrystal's, as Hill's means of Reuss's and Voigt's bounds, and they give the sound speeds and the Debye temperature. The hydrostatic bulk modulus is a single crystal's, in the limit of zero pressure. The minimum conductivity is Cahill's estimate of what vibrations alone would carry in the same solid fully disordered, at high temperature, and isn't the crystal's.", "An elastically stable crystal can still have unstable vibrations.", "The remaining notes are on the crystal's structure and ground state.", "The gap in r²SCAN is typically 20 to 30% too narrow, by our tests."], "values": {"bulk_modulus_GPa": 169, "shear_modulus_GPa": 97.4, "young_modulus_GPa": 245, "poisson_ratio": 0.26, "elastically_stable": true, "elastic_constants_GPa": {"C11": 364, "C12": 71.4, "C13": 77.7, "C22": 280, "C23": 129, "C33": 323, "C44": 112, "C55": 106, "C66": 60.2}, "density_g_per_cm3": 3.9, "hydrostatic_bulk_modulus_GPa": 169, "bulk_modulus_bounds_GPa": [169, 169], "shear_modulus_bounds_GPa": [93.2, 102], "universal_anisotropy_index": 0.45, "bulk_over_shear_modulus": 1.73, "young_moduli_along_x_y_z_GPa": [339, 224, 258], "linear_compressibilities_along_x_y_z_per_TPa": [1.93, 2.29, 1.71], "longitudinal_sound_speed_km_per_s": 8.75, "transverse_sound_speed_km_per_s": 5.0, "mean_sound_speed_km_per_s": 5.55, "debye_temperature_K": 719, "minimum_lattice_thermal_conductivity_W_per_m_K": 2.0}, "structure": {"cell": {"a": 5.707, "b": 6.834, "c": 9.331}, "sites": [["Sr", "2a", 0, 0.117, 0], ["Sr", "2a", 0, 0.1285, 0.3682], ["Si", "2a", 0, 0.5801, 0.9071], ["Si", "2a", 0, 0.5982, 0.4663], ["Si", "2a", 0, 0.9453, 0.6907], ["Si", "4b", 0.2482, 0.6672, 0.1854], ["N", "2a", 0, 0.414, 0.5951], ["N", "2a", 0, 0.5746, 0.0965], ["N", "2a", 0, 0.8093, 0.8462], ["N", "2a", 0, 0.8255, 0.5299], ["N", "4b", 0.2473, 0.0872, 0.6964], ["N", "4b", 0.2494, 0.5559, 0.3573]], "relaxed_in": "r²SCAN", "starting_structure": "a calculated one from the Materials Project"}, "ground_state": {"method": "r²SCAN", "program": "dft", "energy_above_hull_meV_per_atom": 0, "magnetic_order": "none"}, "run_times": {"this_property": ["r²SCAN relaxation in a fixed cell for the elastic constants, 7 runs (30 atoms, 72 k-points): from 32 s to 39 s (both of those: 5 steps) on 16 vCPUs (AMD EPYC), summing to 4.1 min."]}}